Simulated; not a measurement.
{"formula": "Nb4Re", "space_group": "R-3m", "property": "plasma frequency and Fermi velocity", "method": {"name": "r²SCAN", "program": "The DFT code and BoltzTraP2 26.3.1", "known_error": "In our tests on 28 metals, its plasma frequencies missed the measured ones by 13% in the median and were mostly too high, most of all in the magnets Fe and FeSn, at 1.7 and 2.6 times the measured."}, "notes": ["BoltzTraP2 interpolated the bands from 6000 irreducible k-points. The sums over the Fermi surface are at 300 K, without spin–orbit coupling. The plasma frequency is Drude's, unscreened. All electrons are taken to have one mean free path λ, which isn't calculated. Correlations that make electrons heavier are left out."], "values": {"plasma_frequency_eV": 6.27, "rms_fermi_velocity_1e5_m_per_s": 5.87, "resistivity_times_mean_free_path_1e-16_ohm_m2": 8.01, "lowest_plasma_frequency_eV": 5.74, "highest_plasma_frequency_eV": 6.51, "resistivity_times_mean_free_path_along_best_axis_1e-16_ohm_m2": 7.3, "resistivity_times_mean_free_path_along_worst_axis_1e-16_ohm_m2": 9.94}, "structure": {"cell": {"a": 4.558, "c": 14.307}, "sites": [["Nb", "6c", 0, 0, 0.1962], ["Nb", "6c", 0, 0, 0.3966], ["Re", "3a", 0, 0, 0]], "relaxed_in": "r²SCAN", "starting_structure": "a calculated one from the Alexandria database"}, "ground_state": {"method": "r²SCAN", "program": "dft", "energy_above_hull_meV_per_atom": 0, "magnetic_order": "none"}, "notes_on_the_results": {"notes": ["The plasma frequency is 6.51 eV in the ab plane and 5.74 along c, with a root mean square of 6.27. On their own k-mesh, these sums have 0.75 states per eV and atom at the Fermi level.", "The resistivity times λ is 7.30 × 10⁻¹⁶ Ω m² in the ab plane and 9.94 along c, with a harmonic mean of 8.01."]}, "run_times": {"this_property": ["r²SCAN single point with band energies, 6 runs (5 atoms, 675 k-points): from 6 s (bands at 94 k-points) to 11 s (bands at 320 k-points) on 4 vCPUs (AMD EPYC), summing to 53 s.", "r²SCAN single point with band energies, 5 runs (5 atoms, 675 k-points): from 6 s (bands at 627 k-points) to 12 s (bands at 2,000 k-points) on 16 vCPUs, summing to 43 s.", "BoltzTraP2, band interpolation and Boltzmann transport, 4 runs (5 atoms, 5 bands): from 8 s (94 irreducible k-points) to 27 s (2,000 irreducible k-points) on 4 vCPUs (AMD EPYC), summing to 64 s.", "BoltzTraP2, band interpolation and Boltzmann transport (5 atoms, 5 bands, 6,000 irreducible k-points): 2.3 min on 32 vCPUs (Intel Xeon).", "Together these used 93 vCPU-minutes."]}}